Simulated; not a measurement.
{"formula": "NdNiGa4", "space_group": "Cmcm", "property": "optical response and colour of a metal", "method": {"name": "r²SCAN", "program": "our DFT code", "known_error": "In our tests on 21 metals, its reflectance near 633 nm missed the measured one by 4 percentage points in the median, but by 19 to 28 in copper, TiN and AuAl₂, and in an earlier test by 38 in VN."}, "notes": ["The spectrum is that of independent particles, without local fields or spin–orbit coupling. The free electrons' damping isn't calculated, but taken as 0.1 eV. The transitions between bands are smeared by 0.1 eV, and their lifetimes, which would smooth peaks and dips, are left out.", "A reflectance is a flat surface's at normal incidence, and the colour is that of its mirror reflection in daylight. They and ε are means over polarisations. The film is free-standing and has that mean ε, and the sunlight is AM1.5G. The sphere is far smaller than the wavelength, and a value for a range is a mean over photon energy.", "The 4f electrons of Nd are held in the core, so every transition from or to them is missing.", "The lowest plasmon is taken as the first energy at which ε₁ rises through zero with an ε₂ under 2, or under 5 if that zero is sharp. The strongest peak of energy loss can lie far higher. Over 8 eV ε₁ often grazes zero, so the plasmon can be many eV wide, and another zero could have counted. Its energy hasn't been tested against measurement.", "The remaining notes are on the crystal's structure and ground state.", "Nd is calculated as trivalent, with its 4f electrons held in the core, so their moment and levels are left out. Its PAW file is pslibrary's, regenerated with an added f projector that was set by agreement with VASP."], "structure": {"cell": {"a": 4.128, "b": 15.602, "c": 6.547}, "sites": [["Nd", "4c", 0, 0.3857, 0.25], ["Ni", "4c", 0, 0.7236, 0.25], ["Ga", "4a", 0, 0, 0], ["Ga", "4c", 0, 0.5756, 0.25], ["Ga", "8f", 0, 0.1901, 0.0534]], "relaxed_in": "r²SCAN", "starting_structure": "a calculated one from the Materials Project"}, "values": {"unscreened_plasma_energy_of_free_electrons_eV": 4.57, "least_unscreened_plasma_energy_over_polarisations_eV": 3.49, "polarisation_of_plasmon_and_onset": "along a", "lowest_plasmon_eV": 14.27, "interband_onset_eV": null, "reflectance_percent": {"450 nm": 59, "550 nm": 59, "633 nm": 61, "650 nm": 61}, "permittivity_at_633_nm": {"ε1": -3.7, "ε2": 27}, "interband_ε2": {"0.5 eV": 88, "0.75 eV": 55, "1 eV": 40, "1.25 eV": 36, "1.5 eV": 32, "2 eV": 26, "3 eV": 17, "5 eV": 8.2}, "plasmonic_quality_−ε1/ε2_at_633_nm": 0.14, "colour_CIELAB": {"L*": 82, "a*": 1, "b*": 0, "C*": 1}, "sunlight_absorbed_by_an_opaque_piece_percent": 36, "daylight_through_a_10_nm_film_percent": 17, "width_of_hyperbolic_range_eV": 0.0, "absorption_of_a_small_sphere_in_water_um2_per_um3": {"400 to 700 nm": 12, "700 to 1350 nm": 4.1}, "mean_interband_ε2_from_800_to_2500_nm": 47}, "ground_state": {"method": "r²SCAN", "program": "our DFT code", "energy_above_hull_meV_per_atom": 30, "magnetic_order_without_4f_moments": "none"}, "notes_on_the_results": {"notes": ["The free electrons' plasma energy is 4.57 eV (5.3 along a, 3.5 along b and 4.8 along c). The plasmon is given for light polarised along a, where the crystal conducts best. With the transitions between bands, the lowest plasmon lies at 14.27 eV, where that polarisation's ε₁ rises through zero and ε₂, with the free electrons' part, is 0.35.", "For light polarised along a, the ε₂ of the transitions between bands is already over 1 at 0.3 eV, the lowest energy that is looked at, so no onset is given. A clear window, in which it stays under 1 just above the plasmon, is looked for only where the plasmon lies under 5 eV.", "At 633 nm, depending on the polarisation, it reflects 58% along a, 63% along b and 62% along c, a contrast of 5 points.", "The absorption of a small sphere of it in water has no strong, clear peak between 0.5 and 5 eV, but rises to 65 μm² per μm³ by 5 eV. The sphere's plasmon needs ε₁ near −3.5 and a small ε₂.", "From 0.77 eV to 1.48 eV, ε₁ is negative for one polarisation and positive for another, and that is the widest of several such stretches. But to count as hyperbolic it has to be larger in size than ε₂ in both, and no such range is 0.05 eV wide. Within that stretch it comes nearest at 1.12 eV, where ε is −25 + 35i along a, 6.4 + 46i along b and −4.0 + 36i along c."]}, "run_times": {"this_property": ["Our DFT code, r²SCAN single point with independent-particle optics (12 atoms, 360 k-points, 83 empty bands): 58 min on 4 vCPUs (AMD EPYC)."]}}